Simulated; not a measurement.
{"formula": "Ta3VCr8", "space_group": "P3m1", "property": "orbital make-up of the electronic states", "method": {"name": "r²SCAN, with Löwdin's projections of the states", "program": "our DFT code", "known_error": "In our tests on 61 crystals, our DFT code and VASP agreed within 0.05 eV on a centre and 1 point on a share nine times in ten, but another choice of orbitals often changes a share by 10 to 60% of itself, and typically moves a centre by 0.1 eV, or by 0.3 for an early metal's d and 0.7 for a metal's p."}, "notes": ["Our DFT code projects the states on free atoms' orbitals, made orthogonal by Löwdin's method, and our own script averages over energy, so counts and shares are approximate.", "A shell's centre is the mean energy of the middle 80% of its filled states, over all its element's atoms, and its marks are the means around their 10% and 90% points. Its count includes its share of the bonds, so a formally empty shell has one too.", "Energies are from the Fermi level, and states are counted down to −17 eV. A shell may have gaps between its marks, so its centre is a mean and needn't be a level. Weight in a distant band can pull a mark far out, and the centre too.", "Densities of states are of both spins, and are converged to about 5%, except beside narrow peaks and in dips. Those at the Fermi level are averaged over about 0.1 eV, so beside a steep edge they take in its tail.", "The rest of the states lies in shells that aren't named, such as most elements' outer s, or in no orbital, as between the atoms. Most metals' empty p shells aren't projected on, so their neighbours' counts and shares take in part of that weight.", "These states are calculated without spin–orbit coupling, which would split Ta 5d.", "The remaining notes are on the crystal's structure and ground state.", "r²SCAN puts the magnetic metals Cr, Fe and Co too low in energy beside many of their compounds, so one that has been made can seem unstable, most of all where that element is among its competing phases."], "values": {"filled_shells": {"Ta 5d": {"electrons_per_atom": 3.9, "centre_eV": -2.48, "lower_mark_eV": -4.3, "upper_mark_eV": -1.1}, "V 3d": {"electrons_per_atom": 3.8, "centre_eV": -1.82, "lower_mark_eV": -3.7, "upper_mark_eV": -0.6}, "Cr 3d": {"electrons_per_atom": 5.2, "centre_eV": -2.15, "lower_mark_eV": -4.0, "upper_mark_eV": -0.7}}, "states_at_the_fermi_level_per_eV_per_atom": 0.83, "mean_states_per_eV_per_atom_in_ranges_from_the_fermi_level": {"−1.5 to 0 eV": 0.91, "−0.3 to 0 eV": 0.69, "0 to 0.3 eV": 1.19, "0 to 1.5 eV": 1.32}, "shares_at_the_fermi_level_percent": {"Cr 3d": 67, "Ta 5d": 14, "V 3d": 11, "the rest": 7}, "states_at_the_fermi_level_per_eV_per_atom_of_its_element": {"Ta 5d": 0.48, "V 3d": 1.14, "Cr 3d": 0.84}}, "structure": {"cell": {"a": 4.833, "c": 7.927}, "sites": [["Ta", "1a", 0, 0, 0], ["Ta", "1a", 0, 0, 0.3831], ["Ta", "1b", "1/3", "2/3", 0.5064], ["V", "1b", "1/3", "2/3", 0.8847], ["Cr", "1c", "2/3", "1/3", 0.4445], ["Cr", "1c", "2/3", "1/3", 0.942], ["Cr", "3d", 0.4963, 0.5037, 0.1904], ["Cr", "3d", 0.8365, 0.1635, 0.6962]], "relaxed_in": "r²SCAN", "starting_structure": "a calculated one from the Alexandria database"}, "ground_state": {"method": "r²SCAN", "program": "our DFT code", "energy_above_hull_meV_per_atom": 149, "magnetic_order": "none"}, "notes_on_the_results": {"notes": ["Within 1.5 eV of the Fermi level the density of states, per eV and atom and averaged over about 0.1 eV, is highest (1.86) at +1.45 eV. Within 1.5 eV of the Fermi level it is lowest (0.54) at −0.70 eV."]}, "run_times": {"this_property": ["Our DFT code, r²SCAN single point with density of states (12 atoms, 405 k-points, 2,304-point k-mesh for the density of states): 65 s on 16 vCPUs (Intel Xeon)."]}}